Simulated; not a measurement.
{"formula": "VO2", "space_group": "Pbca", "property": "surface energy and work function", "of": {"face": "(0 0 1)", "termination": "O, with O at 0.12 Å and V at 0.25 Å beneath it as cut"}, "method": {"name": "r²SCAN on a slab", "program": "dft", "known_error": "In our r²SCAN tests on four faces of Fe and Ni, work functions were 0.25 to 1.0 eV too low, and Fe's mean surface energy matched measurement; other magnets' are untested."}, "notes": ["The slab was started in the crystal's magnetic order, and no other was tried at the face.", "The surface stress is rough: in our test on one face of a metal, it went from 0.8 to 1.9 N/m with the mesh and the thickness.", "The moments are sizes, for each element's outermost atoms, however deep those lie. Each is within a sphere whose radius is about 0.4 of its atom's shortest bond, so a change in that bond at the face changes the value by that alone.", "The cut breaks 17.4 V–O (1.98 to 2.00 Å) bonds per nm², for the two new faces together.", "The slab's atoms weren't shaken in DFT, so any distortion that orders the orbitals at the face may have been missed. In our tests with a U on six faces whose ions have a choice of orbitals, shaking lowered two surface energies, by 12 and 23%.", "The slab is bare and stoichiometric. A learned potential (PET-OMat) chose its cut and starting positions, from which r²SCAN relaxed it. A reconstruction may have been missed, and no other thickness was tried.", "The remaining notes are on the crystal's structure and ground state.", "A real form can lie above another if it is made at high pressure or temperature. DFT can also misrank two forms, as r²SCAN puts rutile above anatase, and hcp Co above bcc.", "Without a U, r²SCAN can turn an insulating oxide or halide with moments into a metal.", "r²SCAN can give a metal moments that are too large, or that the real one lacks, and can choose the wrong order."], "caution": "Some of these results are doubtful; see the notes after them.", "structure": {"cell": {"a": 5.088, "b": 9.044, "c": 5.31}, "sites": [["V", "8c", 0.1473, 0.1288, 0.0922], ["O", "8c", 0.0305, 0.7266, 0.1159], ["O", "8c", 0.1902, 0.5068, 0.3605]], "relaxed_in": "r²SCAN", "starting_structure": "a calculated one from the Materials Project", "slab": {"atoms": 96, "thickness_A": 10.6, "surface_cell": {"a": 9.04, "b": 10.18, "gamma": 90.0}}}, "values": {"surface_energy_J_per_m2": 0.89, "work_function_eV": 6.12, "tensile_surface_stress_averaged_over_directions_N_per_m": -0.1, "outer_atoms_move_out_from_slab_middle_A": {"O": 0.3}, "moment_within_spheres_of_topmost_atoms_μB": {"V": 0.13}, "their_moment_within_spheres_in_the_crystal_μB": {"V": 0.81}}, "measured": ["Measured on VO2 (P21/c): work function 4.81 eV."], "ground_state": {"method": "r²SCAN", "program": "dft", "energy_above_hull_meV_per_atom": 16, "magnetic_order": "ferromagnetic"}, "notes_on_the_results": {"notes": ["The slab has a gap of 0.19 eV, at whose middle the Fermi level is taken.", "In r²SCAN+U (U = 1 eV on V) the crystal has a gap of 0.36 eV. Here it's relaxed and cut without the U, which our slabs keep only for closed shells, or for magnets with a clear gap. The slab's d or f electrons may still have settled in other orbitals than the crystal's, which isn't checked directly.", "The remaining notes are on the crystal's structure and ground state.", "The crystal lies 16 meV per atom above another structure of this formula, a measured one (COD 1530870) in space group C2/m."]}, "run_times": {"this_property": ["The learned potential PET-OMat, first guess at the structure, which DFT may not use (24 atoms): 8 s on 4 vCPUs (AMD EPYC).", "The learned potential PET-OMat, screening and relaxations of candidate slabs, 3 runs (at most 96 atoms): from 78 s (1 face) to 13 min (12 faces) on 16 vCPUs (AMD EPYC), summing to 16 min.", "r²SCAN relaxation in a fixed cell, 3 runs (spin-polarised, cell with vacuum): from 2.6 min (48 atoms, 56 k-points, 9 steps) to 14 min (96 atoms, 16 k-points, 12 steps) on 16 vCPUs (AMD EPYC), summing to 22 min.", "r²SCAN single point, 6 runs (spin-polarised): from 69 s (24 atoms, 836 k-points) to 11 min (96 atoms, 36 k-points, cell with vacuum) on 16 vCPUs (AMD EPYC), summing to 21 min.", "r²SCAN single point with band energies (96 atoms, 36 k-points, bands at 14 k-points, spin-polarised, cell with vacuum): 11 min on 16 vCPUs (AMD EPYC).", "Together these used 19 vCPU-hours.", "These runs were for 3 cuts of its faces together."]}}